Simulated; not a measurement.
{"material": "Cu₃Se₂ on O-terminated diamond(110)", "family": "contacts to diamond", "design": {"semiconductor": "diamond", "face": "(110)", "contact": "Cu3Se2", "termination": "O"}, "name": "Cu₃Se₂ on O-terminated diamond(110)", "semiconductor": "diamond", "semiconductor_face": "(110)", "contact": "Cu3Se2", "contact_structure": "relaxed from COD 9009856", "contact_space_group": "P-42_1m", "spin": "none, so any magnetic order is left out", "terminating_element": "O", "segregated_element": null, "method": "Periodic cells of alternating semiconductor and contact, each with two interfaces and its own orientation of the contact, which takes the strain. The learned potential PET-MAD chose each cell's endings and arrangement. Our DFT code then relaxed all but the semiconductor's middle in r²SCAN (PAW, 480 eV). A barrier joins r²SCAN's Fermi level to the bulk's HSE06 band edges through the electrostatic potential in that middle, with spin–orbit coupling in the valence edge. It and the interface energy are means of the cell's two interfaces. The interface energy is against the bulk semiconductor and the strained contact, whose strain energy is the learned potential's, at the chemical potentials given, which are in the middle of any range that is left free, and against the pure element for any added atoms. That with no reservoir has each cell at the potentials that favour it least, of those that the two crystals allow. A relaxation has settled once its forces are under 0.12 eV/Å and the next step promises under 0.03 eV, or once they are under 0.35 eV/Å and two steps have gained under 0.03 eV.", "check_against_measurements": {"summary": "This method failed its comparison with measurements on such contacts. Against published hole barriers of 38 contacts on bare or terminated diamond, it was 0.62 eV off (root mean square), and 0.31 eV too high on average. The difference between two contacts or terminations was 0.66 eV off, which ties with the 0.67 eV of predicting none. Compounds and interface energies are unchecked. That comparison came before terminated faces were made to keep their order, and a rerun of most of those cases was no better. The calculated gap is 5.30 eV, against a measured 5.47 (as quoted by Baumann and Nemanich, Journal of Applied Physics 83, 2072, 1998). So these values are this method's, and aren't known to be a real contact's.", "properties": {}}, "notes": ["with one cell, the barrier is that of the arrangement found, and another search could give a different one", "every interface is clean and at 0 K; the search lets the outer 3 to 4 Å of each crystal mix, which for a reactive metal can take up most or all of the contact, as that may be only 11 Å thick", "the search is short and can miss the lowest arrangement, and the barriers have no image lowering or band bending", "the k-mesh is shifted to leave out the zone's centre, so states at a band's very edge aren't sampled; a negative barrier means that the Fermi level lies in the band, and its size is rough", "VASP supplied the band edges' small steps from the k-mesh to the true extrema, and the spin–orbit shift", "each face has one terminating atom for each of its outer atoms, and the search favoured arrangements that keep that layer on it under the contact"], "electron_barrier_eV": 3.95, "hole_barrier_eV": 1.35, "hse06_band_gap_eV": 5.3, "interface_energy_J_per_m2": 2.11, "interface_energy_with_no_reservoir_J_per_m2": 2.15, "values_are": "means over the cells", "cells_without_a_result": 0, "barrier_standard_error_eV": 0.52, "barrier_standard_error_is": "from the 0.52 eV by which such a contact's cells usually scatter", "chemical_potentials_against_the_elements_eV": {"C": 0.0, "Cu": -0.16, "Se": -0.24}, "cells": [{"contact_face": "(100)", "contact_strains_percent": [0.8, -2.5], "area_angstrom2": 26.9, "formula": "C84Cu13O12Se8", "electron_barrier_eV": 3.95, "hole_barrier_eV": 1.35, "interface_energy_J_per_m2": 2.11, "rough_electron_barriers_at_the_semiconductors_upper_and_lower_faces_from_the_field_in_its_middle_eV": [4.01, 3.89], "k_mesh": [6, 4, 1], "largest_force_eV_per_angstrom": 0.139, "relaxation_settled": true, "thickest_mixed_layer_angstrom": 0.0, "contact_atoms": 21, "contact_atoms_over_3.6_angstrom_from_the_semiconductors": 17, "structure_from_the_learned_potential": {"lattice_angstrom": [[2.518, 3.561, 0.0], [-5.035, 3.561, 0.0], [-0.963, 0.983, 34.446]], "species": ["Cu", "Cu", "Se", "Se", "Cu", "Cu", "O", "O", "O", "O", "O", "O", "C", "C", "C", "C", "C", "C", "C", "C", "C", "C", "C", "C", "C", "C", "C", "C", "C", "C", "C", "C", "C", "C", "C", "C", "C", "C", "C", "C", "C", "C", "C", "C", "C", "C", "C", "C", "C", "C", "C", "C", "C", "C", "C", "C", "C", "C", "C", "C", "C", "C", "C", "C", "C", "C", "C", "C", "C", "C", "C", "C", "C", "C", "C", "C", "C", "C", "C", "C", "C", "C", "C", "C", "C", "C", "C", "C", "C", "C", "C", "C", "C", "C", "C", "C", "O", "O", "O", "O", "O", "O", "Cu", "Cu", "Se", "Se", "Cu", "Cu", "Cu", "Se", "Se", "Cu", "Cu", "Cu", "Se", "Se", "Cu"], "cartesian_positions_angstrom": [[-0.844, 0.562, -15.2], [-2.034, 2.761, -14.324], [-3.994, 3.986, -13.642], [-0.062, 3.838, -13.61], [-0.58, 5.642, -12.194], [0.669, 2.226, -12.008], [-2.328, 3.019, -10.79], [-1.495, 4.937, -10.743], [-3.656, 4.792, -10.591], [-0.125, 3.2, -10.604], [2.282, 3.387, -10.566], [-1.019, 1.053, -10.578], [-2.477, 2.586, -9.523], [-1.306, 5.415, -9.497], [-3.77, 5.355, -9.387], [-0.016, 2.652, -9.392], [-2.572, 6.291, -9.323], [-1.211, 1.71, -9.334], [-2.507, 3.552, -8.23], [-1.278, 4.45, -8.224], [-0.01, 3.574, -8.177], [-3.767, 4.438, -8.173], [1.26, 4.426, -8.123], [0.003, 0.018, -8.119], [-2.513, 2.665, -6.943], [-1.26, 5.342, -6.941], [-0.007, 2.671, -6.919], [1.262, 1.777, -6.916], [-1.261, 1.781, -6.901], [-2.515, 6.22, -6.9], [-1.259, 4.447, -5.676], [-2.519, 3.563, -5.673], [-0.002, 3.563, -5.665], [-3.777, 4.45, -5.661], [-1.257, 0.884, -5.653], [0.004, -0.004, -5.654], [-1.258, 5.342, -4.412], [0.002, 2.67, -4.408], [-2.514, 2.667, -4.409], [-1.256, 1.778, -4.404], [-2.518, 6.23, -4.399], [1.261, 1.778, -4.402], [-2.518, 3.561, -3.147], [-1.259, 4.451, -3.147], [-2.518, 7.121, -3.147], [-3.777, 4.451, -3.147], [0.0, 3.561, -3.147], [-1.259, 0.89, -3.147], [-1.259, 5.341, -1.888], [-2.518, 2.67, -1.888], [-3.777, 5.341, -1.888], [-2.518, 6.231, -1.888], [-1.259, 1.78, -1.888], [0.0, 2.67, -1.888], [-2.518, 3.561, -0.629], [-1.259, 4.451, -0.629], [-2.518, 7.121, -0.629], [-3.777, 4.451, -0.629], [0.0, 3.561, -0.629], [1.259, 4.451, -0.629], [-1.259, 5.341, 0.629], [-2.518, 2.67, 0.629], [-3.777, 5.341, 0.629], [-2.518, 6.231, 0.629], [-1.259, 1.78, 0.629], [0.0, 2.67, 0.629], [-2.518, 3.561, 1.888], [-1.259, 4.451, 1.888], [-2.518, 7.121, 1.888], [-3.777, 4.451, 1.888], [0.0, 3.561, 1.888], [1.259, 4.451, 1.888], [-1.259, 5.341, 3.147], [-2.518, 2.67, 3.147], [-3.777, 5.341, 3.147], [-2.518, 6.231, 3.147], [-1.259, 1.78, 3.147], [0.0, 2.67, 3.147], [-0.006, 3.559, 4.383], [1.25, 4.443, 4.385], [-5.029, 3.562, 4.4], [-1.254, 4.456, 4.411], [-3.768, 4.446, 4.409], [-2.514, 3.57, 4.44], [-0.018, 2.631, 5.601], [-1.285, 1.783, 5.636], [-2.512, 2.684, 5.697], [-2.514, 6.234, 5.653], [-1.23, 5.373, 5.689], [1.255, 1.801, 5.65], [0.01, 3.494, 6.776], [1.201, 4.406, 6.824], [-5.029, 3.565, 6.906], [-1.152, 4.469, 6.933], [-3.851, 4.55, 6.922], [-2.513, 3.876, 7.272], [-1.641, 1.476, 8.032], [-2.446, 6.426, 8.028], [-0.621, 5.064, 8.118], [0.065, 2.865, 8.037], [0.772, 1.632, 8.151], [-2.542, 3.626, 8.565], [-4.4, 3.491, 9.717], [-0.989, 3.728, 9.778], [1.026, 3.502, 11.059], [-2.694, 3.344, 11.421], [0.567, 1.334, 11.906], [0.608, 5.071, 12.831], [-3.038, 3.698, 13.762], [0.124, 1.551, 14.321], [-1.185, 5.014, 14.561], [0.78, 3.726, 15.131], [-4.385, 3.361, 16.031], [-0.711, 4.785, 16.961], [1.188, 3.388, 17.532], [-2.579, 3.459, 17.741], [0.535, 1.238, 18.386]]}, "structure_relaxed_in_r2scan": {"lattice_angstrom": [[2.518, 3.561, 0.0], [-5.035, 3.561, 0.0], [-0.741, 0.83, 34.474]], "species": ["Cu", "Cu", "Se", "Se", "Cu", "Cu", "O", "O", "O", "O", "O", "O", "C", "C", "C", "C", "C", "C", "C", "C", "C", "C", "C", "C", "C", "C", "C", "C", "C", "C", "C", "C", "C", "C", "C", "C", "C", "C", "C", "C", "C", "C", "C", "C", "C", "C", "C", "C", "C", "C", "C", "C", "C", "C", "C", "C", "C", "C", "C", "C", "C", "C", "C", "C", "C", "C", "C", "C", "C", "C", "C", "C", "C", "C", "C", "C", "C", "C", "C", "C", "C", "C", "C", "C", "C", "C", "C", "C", "C", "C", "C", "C", "C", "C", "C", "C", "O", "O", "O", "O", "O", "O", "Cu", "Cu", "Se", "Se", "Cu", "Cu", "Cu", "Se", "Se", "Cu", "Cu", "Cu", "Se", "Se", "Cu"], "cartesian_positions_angstrom": [[-0.906, 0.707, -15.27], [-2.016, 2.887, -14.373], [-4.021, 4.011, -13.663], [-0.018, 3.908, -13.605], [-0.592, 5.755, -12.24], [0.74, 2.247, -12.055], [-2.321, 3.066, -10.766], [-1.45, 4.966, -10.773], [-3.686, 4.759, -10.56], [-0.093, 3.224, -10.578], [2.232, 3.367, -10.585], [-0.982, 1.084, -10.585], [-2.478, 2.607, -9.51], [-1.297, 5.412, -9.512], [-3.75, 5.326, -9.38], [-0.028, 2.681, -9.387], [-2.585, 6.3, -9.348], [-1.195, 1.707, -9.35], [-2.501, 3.553, -8.226], [-1.276, 4.458, -8.229], [-0.013, 3.578, -8.17], [-3.766, 4.43, -8.167], [1.26, 4.43, -8.134], [-0.003, 0.017, -8.131], [-2.514, 2.666, -6.944], [-1.26, 5.344, -6.946], [-0.007, 2.671, -6.917], [1.262, 1.777, -6.916], [-1.262, 1.781, -6.909], [-2.515, 6.224, -6.908], [-1.26, 4.449, -5.676], [-2.519, 3.56, -5.675], [-0.001, 3.56, -5.662], [-3.776, 4.45, -5.66], [-1.26, 0.889, -5.655], [0.002, -0.002, -5.657], [-1.259, 5.341, -4.411], [-0.001, 2.671, -4.404], [-2.517, 2.669, -4.41], [-1.259, 1.78, -4.403], [-2.518, 6.231, -4.403], [1.259, 1.78, -4.403], [-2.518, 3.561, -3.147], [-1.259, 4.451, -3.147], [-2.518, 7.121, -3.147], [-3.777, 4.451, -3.147], [0.0, 3.561, -3.147], [-1.259, 0.89, -3.147], [-1.259, 5.341, -1.888], [-2.518, 2.67, -1.888], [-3.777, 5.341, -1.888], [-2.518, 6.231, -1.888], [-1.259, 1.78, -1.888], [0.0, 2.67, -1.888], [-2.518, 3.561, -0.629], [-1.259, 4.451, -0.629], [-2.518, 7.121, -0.629], [-3.777, 4.451, -0.629], [0.0, 3.561, -0.629], [1.259, 4.451, -0.629], [-1.259, 5.341, 0.629], [-2.518, 2.67, 0.629], [-3.777, 5.341, 0.629], [-2.518, 6.231, 0.629], [-1.259, 1.78, 0.629], [0.0, 2.67, 0.629], [-2.518, 3.561, 1.888], [-1.259, 4.451, 1.888], [-2.518, 7.121, 1.888], [-3.777, 4.451, 1.888], [0.0, 3.561, 1.888], [1.259, 4.451, 1.888], [-1.259, 5.341, 3.147], [-2.518, 2.67, 3.147], [-3.777, 5.341, 3.147], [-2.518, 6.231, 3.147], [-1.259, 1.78, 3.147], [0.0, 2.67, 3.147], [-0.006, 3.557, 4.385], [1.248, 4.447, 4.392], [-5.032, 3.56, 4.405], [-1.255, 4.456, 4.413], [-3.77, 4.444, 4.409], [-2.515, 3.569, 4.44], [-0.01, 2.626, 5.599], [-1.283, 1.782, 5.645], [-2.518, 2.686, 5.719], [-2.513, 6.231, 5.661], [-1.238, 5.362, 5.693], [1.262, 1.791, 5.648], [0.02, 3.48, 6.775], [1.2, 4.406, 6.837], [-5.03, 3.558, 6.914], [-1.154, 4.448, 6.93], [-3.849, 4.528, 6.913], [-2.515, 3.82, 7.231], [-1.643, 1.458, 8.042], [-2.45, 6.412, 8.036], [-0.642, 5.044, 8.116], [0.059, 2.827, 8.024], [0.791, 1.612, 8.143], [-2.522, 3.606, 8.572], [-4.203, 3.371, 9.66], [-0.874, 3.668, 9.788], [1.248, 3.463, 10.998], [-2.561, 3.199, 11.394], [0.771, 1.308, 11.884], [0.847, 4.99, 12.849], [-2.885, 3.611, 13.726], [0.335, 1.528, 14.324], [-1.014, 4.939, 14.536], [0.986, 3.721, 15.126], [-4.207, 3.312, 16.013], [-0.539, 4.769, 16.924], [1.358, 3.366, 17.522], [-2.385, 3.44, 17.72], [0.71, 1.208, 18.387]]}}], "run_times": ["structure search with the learned potential PET-MAD (117 atoms): 1,031 s on 16 vCPUs (AMD EPYC).", "r²SCAN relaxation in our DFT code (117 atoms): 286 s on 16 vCPUs (AMD EPYC).", "r²SCAN single point in our DFT code (117 atoms): 160 s on 16 vCPUs (AMD EPYC)."]}